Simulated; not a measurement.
{"fragment": "H2O", "formula": "H2O", "face": "Al₃Ti(110)", "about": "Part of a network of reactions for the thermal atomic layer deposition of Al3Ti on itself. The slab was cut from the crystal at rev-vdW-DF2's lattice (a = 3.833, c = 8.610 Å), and is 8.1 Å thick, with its lowest 57% of atoms held and Al outermost. In rev-vdW-DF2 it had the lowest surface energy of 23 endings of 9 low-index faces that aren't polar, each in its smallest cell, at chemical potentials midway between those of the film's equilibria with its two neighbouring solids. In rev-vdW-DF2's tests of this slab with Cl, CO and an adatom, a finer k-mesh than the energies' moved an energy of adsorption by up to 0.03 eV (1.9%), a wider cell (where the site was the same) by 0.007 eV (0.5%), and more held layers by 0.07 eV (4.5%), where the percentages are of those energies' mean size.", "method": "Plane-wave PAW DFT. rev-vdW-DF2 made the structures and vibrations, from starts that learned potentials proposed, and r²SCAN+rVV10, optB88-vdW and RPBE are single points on those structures. optB88-vdW is close kin to rev-vdW-DF2, so their agreement shows little, and RPBE has no dispersion, so it binds large fragments too weakly. A star marks what is adsorbed. Each fragment is alone in its cell on a clean face, where a film that grows is crowded and rough. Energies are electronic, with no zero-point energy unless they say so. The slab is Al66Ti18, with its lowest 48 atoms held, in a cell of 1.40 nm² by 25 Å, with a dipole correction. Its k-mesh is 2×2 shifted for structures and 3×3 shifted for energies, which are extrapolated from a Gaussian smearing of 0.2 eV. Each energy had a search for lower electronic states. rev-vdW-DF2's also tested for a magnet, and the other methods have spin only where it found one. Free molecules and solids were relaxed in rev-vdW-DF2 too, in cells and meshes of their own, and each method has one cutoff for them and the slab. Atoms count as bonded within 1.22 times the sum of their covalent radii plus 0.1 Å, and hollows of different stacking aren't told apart. Wavenumbers are with the slab held still, so by the reduced mass the stretch of a bond to one of its atoms is too low, by up to about half where that atom is much the lighter.", "search": "The learned potential PET-MAD relaxed 32 starts, which were made by docking it at random sites. It then tried 16 changes to the lowest. Another learned potential relaxed 96 more starts. DFT relaxed 3 of the proposed structures.", "known_errors": ["Against 9 binding energies of H, O and small molecules on Ru, Rh and Ir, derived from measurements, the mean absolute error was 0.33 eV (29% of the mean size) in rev-vdW-DF2, 0.49 (43%) in r²SCAN+rVV10, 0.33 (29%) in optB88-vdW and 0.29 (25%) in RPBE. In rev-vdW-DF2, all of them were too strong. RPBE's error is mostly that of NH₃ and two alkanes, which it binds too weakly or not at all. In rev-vdW-DF2, 7 differences between them of over 0.2 eV (0.61 on average) were 25% off, and 100% had the right sign. So rev-vdW-DF2 missed our pass mark (0.2 eV and 25%, with differences under 50% off and 85% right in sign). Trends between faces are barely tested. No measured case had a halogen, a precursor or a large ligand, or was on Mo or a compound.", "A random 75 early fragments were searched again, about three times as hard and from another seed. In rev-vdW-DF2 that found a state over 0.1 eV lower (3% of a mean formation energy) in 6 of them, by at most 0.8 eV. The larger ones among them had had about 50 to 65 starts on PET-MAD, where later ones have 112."], "adsorption_energy_eV": {"reaction": "H2O(g) → H2O*", "rev-vdW-DF2": -0.51, "r²SCAN+rVV10": -0.59, "optB88-vdW": -0.51, "RPBE": -0.22, "range": "0.37 eV, 81% of their mean size (0.08 eV without RPBE)", "signs": "agree"}, "desorption": {"about": "Whole, by detailed balance with an ideal gas, assuming that every collision sticks with no barrier, on 15 sites a nm². It may react sooner. The adsorbate's atoms vibrate harmonically on a rigid slab, with imaginary modes and those under 50 cm⁻¹ raised to that, which understates the entropy of what is loosely bound.", "°C": [200, 300, 400], "rev-vdW-DF2_zero_point_change_on_adsorbing_eV": 0.07, "free_energy_of_adsorption_at_10_Pa_eV": {"rev-vdW-DF2": [0.56, 0.77, 0.98], "r²SCAN+rVV10": [0.47, 0.68, 0.89], "optB88-vdW": [0.56, 0.77, 0.98], "RPBE": [0.85, 1.06, 1.26]}, "log10_rate_constant_per_s": {"rev-vdW-DF2": [10.2, 11.0, 11.5], "r²SCAN+rVV10": [9.3, 10.3, 10.9], "optB88-vdW": [10.3, 11.0, 11.5], "RPBE": [13.3, 13.5, 13.7], "range": [4.0, 3.2, 2.8], "range_without_RPBE": [1.0, 0.7, 0.6]}}, "in_rev-vdW-DF2": {"bonded": "O to 1 Al", "bonds_to_the_slab_Å": {"O1–Al(s)": [2.08]}, "own_bonds_Å": {"O1–H2": 0.98, "O1–H3": 0.98}, "bader_charge_e": -0.11, "bader_charges_e": {"O1": -1.25, "H2": 0.57, "H3": 0.57}, "work_function_eV": {"clean": 4.3, "with_it": 3.92}, "largest_move_of_a_slab_atom_Å": 0.09, "wavenumbers_cm-1": "54 102 177 229 474 577 1534 3457 3574", "structure_Å": "O1 0.00 0.00 2.10; H2 -0.89 -0.15 2.48; H3 0.47 -0.86 2.13; Al(s) -0.05 0.50 0.09"}, "run_times": ["a search for a fragment's poses with the learned potential PET-MAD (87 atoms): 141 s on 16 vCPUs (AMD EPYC).", "relaxations with a learned potential, and not DFT (87 atoms): 14 s on one shared H100.", "rev-vdW-DF2 relaxation of a slab, 4 runs (84 to 87 atoms): 22 to 129 s each on 16 vCPUs (AMD EPYC).", "rev-vdW-DF2 single point on a slab, with a search for lower electronic states, 3 runs (84 to 87 atoms): 16 to 228 s each on 16 vCPUs (AMD EPYC).", "r²SCAN+rVV10 single point on a slab, with a search for lower electronic states, 2 runs (84 to 87 atoms): 87 to 176 s each on 16 vCPUs (AMD EPYC, Intel Xeon).", "optB88-vdW single point on a slab, with a search for lower electronic states, 2 runs (84 to 87 atoms): 23 to 51 s each on 16 vCPUs (AMD EPYC, Intel Xeon).", "RPBE single point on a slab, with a search for lower electronic states, 2 runs (84 to 87 atoms): 21 to 23 s each on 16 vCPUs (AMD EPYC).", "rev-vdW-DF2 force constants of an adsorbate by finite differences in the DFT code (87 atoms): 406 s on 16 vCPUs (Intel Xeon)."]}